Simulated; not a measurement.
{"formula": "Ni2VSn", "space_group": "Fm-3m", "property": "relaxed structure and ground state", "method": {"name": "optB86b-vdW", "program": "VASP 6.6.1", "in_general": "The crystal is relaxed with density functional theory in VASP, a plane-wave PAW code, using optB86b-vdW, a nonlocal van der Waals functional, with spin. DFT starts from a learned potential's guess (PET-MAD or PET-OMat) where that lies near the starting structure, and from the starting structure too where the guess goes far. A few collinear magnetic orders are tried wherever a moment survives, and the relaxation keeps the starting symmetry unless such an order lowers it. All this is at 0 K, for perfectly ordered crystals, without zero-point energy, spin–orbit coupling or a Hubbard U. VASP gives the energies, forces and stresses, and our own optimiser moves the atoms and the cell, with the stress corrected for the finite cutoff.", "caveats": ["This functional's exchange is a GGA's, which makes a magnetic insulator's gap far too narrow, or closes it. In our test rev-vdW-DF2 gave NiCl₂ 1.0 eV, where HSE06 gave 4.2."]}, "notes": ["This functional's exchange is a GGA's, which makes a magnetic insulator's gap far too narrow, or closes it. In our test rev-vdW-DF2 gave NiCl₂ 1.0 eV, where HSE06 gave 4.2."], "values": {"volume_Å3_per_atom": 13.55, "density_g_per_cm3": 8.79, "formation_energy_eV_per_atom": -0.131, "band_gap_eV": 0.0, "magnetic_order": "antiferromagnetic", "net_spin_moment_μB_per_formula_unit": 0.0, "largest_atomic_spin_moment_μB": 1.0}, "structure": {"cell": {"a": 6.008}, "sites": [["Ni", "8c", 0.25, 0.25, 0.25], ["V", "4a", 0, 0, 0], ["Sn", "4b", 0.5, 0.5, 0.5]], "relaxed_in": "optB86b-vdW", "starting_structure": "a measured one from the Crystallography Open Database", "before_relaxation": {"space_group": "Fm-3m", "cell": {"a": 6.035}, "sites": [["Ni", "8c", 0.25, 0.25, 0.25], ["V", "4a", 0, 0, 0], ["Sn", "4b", 0.5, 0.5, 0.5]]}}, "measured": ["Measured at an unlisted temperature: a = 6.035 Å (Dopovidi Akademii Nauk Ukrains'koi RSR, page 1606, 1963; COD 1522212). The relaxed volume is 1.3% smaller."], "notes_on_the_results": {"notes": ["Relaxed Ni₂VSn: space group Fm-3m, 4 atoms in the primitive cell, 13.55 Å³ per atom, 8.79 g/cm³", "Neighbours: Ni has 4 Sn at 2.60 Å, 4 V at 2.60 Å and 6 Ni at 3.00 Å. V has 8 Ni at 2.60 Å and 6 Sn at 3.00 Å. Sn has 8 Ni at 2.60 Å and 6 V at 3.00 Å.", "Formation energy: −0.131 eV per atom, from ferromagnetic fcc Ni (space group Fm-3m), bcc V (space group Im-3m) and white Sn (space group I4_1/amd; optB86b-vdW puts this form 23 meV per atom lower than grey Sn).", "Magnetism: antiferromagnetic, with no net moment. Spins are opposed in half of the V–V pairs at 4.25 Å and in all at 6.01 Å. The spins form alternating (111) layers, 3.5 Å apart. The moments within atomic spheres, whose radii are about 0.4 of each atom's shortest bond and so grow with it, are Ni ±0.04, V ±1.00 μB.", "This is the lowest state found from eight collinear starts. On the structure relaxed from parallel spins, rougher runs with fewer k-points give the states these energies in meV per V, by the share of V–V pairs that are opposed: this order (half at 4.25 Å), −14.3; no moments, 0; 2/3 at 4.25 Å (0.7 μB on V), +0.1; parallel (0.6 μB on V), +7.9. With each relaxed and with the full k-points, this state lies 17.6 meV per V below the state without moments.", "This order strains the crystal by up to 0.3% and shifts atoms by up to 0.02 Å, which is averaged out in the structure above.", "Band gap (optB86b-vdW): none, so it is a metal. The density of states at the Fermi level, averaged over about 0.1 eV, is 1.16 per eV per atom."]}, "run_times": {"this_calculation": ["VASP, optB86b-vdW single point, 11 runs: from 25 s (4 atoms, 5×5×5 k-mesh, spin-polarised, light settings) to 14 min (8 atoms, 1,372 k-points, spin-polarised) on 16 vCPUs, summing to 27 min.", "The learned potential PET-OMat, finite-difference Hessian to precondition DFT's relaxation, 7 runs: from 7 s to 9 s (both of those: 4 atoms) on 4 vCPUs, summing to 55 s.", "VASP, optB86b-vdW relaxation, 7 runs: from 3.1 min (4 atoms, 2,000 k-points, 3 steps) to 5.5 min (8 atoms, 196 k-points, spin-polarised, 3 steps) on 16 vCPUs, summing to 28 min.", "VASP, optB86b-vdW single point with band energies (8 atoms, 1,372 k-points, bands at 150 k-points, spin-polarised): 18 min on 16 vCPUs (AMD EPYC).", "Together these used 19 vCPU-hours."]}}